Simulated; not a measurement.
{"formula": "MnIn4SnSe8", "space_group": "R3m", "property": "band gap", "method": {"name": "HSE06, without phonons or spin–orbit coupling", "program": "dft", "known_error": "In our tests HSE06 left no gap in two magnets that are measured to have one of about 1 eV or more."}, "notes": ["The calculation keeps the crystal's symmetry, so it could miss a gap that needs orbitals or charges to order, or atoms to pair.", "The remaining notes are on the crystal's structure and ground state.", "Without a U, r²SCAN+rVV10 can turn an insulating sulfide or selenide with moments into a metal, as r²SCAN did GaV₄S₈ in our tests, though most such metals had no gap in HSE06 either.", "r²SCAN+rVV10 can give a metal moments that are too large, or that the real one lacks, and can choose the wrong order."], "caution": "The crystal's structure or ground state is in some doubt; see the notes after the results.", "values": {"band_gap_eV": 0.0}, "structure": {"cell": {"a": 7.978, "c": 19.737}, "sites": [["Mn", "3a", 0, 0, 0], ["In", "3a", 0, 0, 0.3621], ["In", "9b", 0.1544, 0.8456, 0.8291], ["Sn", "3a", 0, 0, 0.5289], ["Se", "3a", 0, 0, 0.2291], ["Se", "3a", 0, 0, 0.7479], ["Se", "9b", 0.155, 0.845, 0.0798], ["Se", "9b", 0.1791, 0.8209, 0.5843]], "relaxed_in": "r²SCAN+rVV10", "starting_structure": "a calculated one from the Alexandria database"}, "ground_state": {"method": "r²SCAN+rVV10", "program": "dft", "energy_above_hull_meV_per_atom": 38, "band_gap_eV": 0.0, "band_gap_with_spin_orbit_eV": 0.0, "magnetic_order": "ferromagnetic"}, "notes_on_the_results": {"notes": ["Neither spin has a gap at the Fermi level in HSE06.", "The remaining notes are on the crystal's structure and ground state.", "The crystal's relaxation moved far from the starting structure."]}, "run_times": {"this_property": ["HSE06 single point with band energies (14 atoms, 50 k-points, bands at 1 k-point, spin-polarised): 94 s on 16 vCPUs (AMD EPYC).", "HSE06 single point with band energies (14 atoms, 50 k-points, bands at 1 k-point, spin-polarised): 1.7 min on 32 vCPUs (AMD EPYC).", "PBEsol+U single point, 2 runs (14 atoms, 2×2×2 k-mesh, spin-polarised): 9 to 10 s each on 4 vCPUs (AMD EPYC).", "PBEsol+U search for the lowest filling of the orbitals (14 atoms, 2×2×2 k-mesh, spin-polarised, light settings): 9 s on 4 vCPUs (AMD EPYC).", "Together these used 82 vCPU-minutes."]}}